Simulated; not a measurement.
{"formula": "CsCaH2F", "space_group": "P4/mmm", "property": "orbital make-up of the electronic states", "method": {"name": "r²SCAN, with Löwdin's projections of the states", "program": "our DFT code", "known_error": "In our tests on 61 crystals, our DFT code and VASP agreed within 0.05 eV on a centre and 1 point on a share nine times in ten, but another choice of orbitals often changes a share by 10 to 60% of itself, and typically moves a centre by 0.1 eV, or by 0.3 for an early metal's d and 0.7 for a metal's p."}, "notes": ["Our DFT code projects the states on free atoms' orbitals, made orthogonal by Löwdin's method, and our own script averages over energy, so counts and shares are approximate.", "A shell's centre is the mean energy of the middle 80% of its filled states, over all its element's atoms, and its marks are the means around their 10% and 90% points. Its count includes its share of the bonds, so a formally empty shell has one too.", "What a shell has below the lowest energy that is counted, as in the 2s bands of N, O and F, is left out, so its count can be short.", "Energies are from the valence-band top, and states are counted down to −12 eV, or −17 for Cs 5p. A shell may have gaps between its marks, so its centre is a mean and needn't be a level. Weight in a distant band can pull a mark far out, and the centre too.", "The shares of the highest filled and the lowest empty state are means over any states that are degenerate with them. Those within 0.3 eV can differ, since a flatter band nearby can outweigh that state.", "The rest of the states lies in shells that aren't named, such as most elements' outer s, or in no orbital, as between the atoms. Most metals' empty p shells aren't projected on, so their neighbours' counts and shares take in part of that weight.", "The empty d shell of Ca is projected on for the shares, and not for the counts.", "The empty d shell of Cs isn't projected on, so the other atoms' shares take in part of that weight.", "The d shell of Ca is wide enough to take in part of the neighbours' states, so its weight in the filled states can be too high.", "These states are calculated without spin–orbit coupling, which would split Cs 5p.", "The remaining notes are on the crystal's structure and ground state.", "The gap in r²SCAN is typically 20 to 30% too narrow, by our tests."], "values": {"filled_shells": {"Cs 5p": {"electrons_per_atom": 6.0, "centre_eV": -7.36, "lower_mark_eV": -7.6, "upper_mark_eV": -6.8}, "H 1s": {"electrons_per_atom": 1.6, "centre_eV": -0.72, "lower_mark_eV": -1.4, "upper_mark_eV": -0.3}, "F 2p": {"electrons_per_atom": 5.8, "centre_eV": -3.79, "lower_mark_eV": -4.4, "upper_mark_eV": -3.5}}, "shares_within_0.3_eV_of_the_valence_band_top_percent": {"H 1s": 86, "Ca 3d": 4, "F 2p": 1, "the rest": 9}, "shares_within_0.3_eV_of_the_conduction_band_bottom_percent": {"Ca 3d": 67, "H 1s": 1, "the rest": 31}, "shares_of_the_highest_filled_state_percent": {"H 1s": 93, "F 2p": 1, "the rest": 6}, "shares_of_the_lowest_empty_state_percent": {"Ca 3d": 67, "the rest": 33}}, "structure": {"cell": {"a": 4.587, "c": 4.519}, "sites": [["Cs", "1a", 0, 0, 0], ["Ca", "1d", 0.5, 0.5, 0.5], ["H", "2e", 0, 0.5, 0.5], ["F", "1c", 0.5, 0.5, 0]], "relaxed_in": "r²SCAN", "starting_structure": "a calculated one from the Alexandria database"}, "ground_state": {"method": "r²SCAN", "program": "our DFT code", "energy_above_hull_meV_per_atom": 6, "magnetic_order": "none"}, "notes_on_the_results": {"notes": ["The highest energy at which Cs 5p holds most of the states is −7.05 eV, and the next band begins 2.40 eV above that."]}, "run_times": {"this_property": ["Our DFT code, r²SCAN single point with density of states, 2 runs (5 atoms, 6×6×6 k-mesh, 12×12×12 k-mesh for the density of states): 10 to 24 s each on 4 vCPUs (Intel Xeon).", "Of these, the runs added for the analysis of the shells (methods run: r²SCAN) used 96 vCPU-seconds.", "Of these, the runs added for the analysis of the band edges (methods run: r²SCAN) used 40 vCPU-seconds.", "A calculation may also rest on runs that weren't added for it."]}}